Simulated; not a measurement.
{"formula": "Tl5Ca3Cl12", "space_group": "P-62m", "property": "optical response and colour of a metal", "method": {"name": "r²SCAN+rVV10", "program": "dft", "known_error": "In our tests on 21 metals, its reflectance near 633 nm missed the measured one by 4 percentage points in the median, but by 19 to 28 in copper, TiN and AuAl₂, and in an earlier test by 38 in VN."}, "notes": ["The spectrum is that of independent particles, without local fields or spin–orbit coupling. The free electrons' damping isn't calculated, but taken as 0.1 eV. The transitions between bands are smeared by 0.1 eV, and their lifetimes, which would smooth peaks and dips, are left out.", "A reflectance is a flat surface's at normal incidence, and the colour is that of its mirror reflection in daylight. They and ε are means over polarisations. The film is free-standing and has that mean ε, and the sunlight is AM1.5G. The sphere is far smaller than the wavelength, and a value for a range is a mean over photon energy.", "The lowest plasmon is taken as the first energy at which ε₁ rises through zero with an ε₂ under 2, or under 5 if that zero is sharp. The strongest peak of energy loss can lie far higher."], "caution": "The crystal's structure or ground state is in some doubt; see the notes after the results.", "values": {"unscreened_plasma_energy_of_free_electrons_eV": 1.14, "least_unscreened_plasma_energy_over_polarisations_eV": 0.66, "polarisation_of_plasmon_and_onset": "along c", "lowest_plasmon_eV": 0.9, "interband_onset_eV": null, "width_of_clear_window_above_plasmon_eV": 0.93, "reflectance_percent": {"450 nm": 10, "550 nm": 8, "633 nm": 7, "650 nm": 8}, "permittivity_at_633_nm": {"ε1": 2.7, "ε2": 0.64}, "interband_ε2": {"0.5 eV": 4.7, "0.75 eV": 0.94, "1 eV": 0.23, "1.25 eV": 0.35, "1.5 eV": 0.6, "2 eV": 0.44, "3 eV": 0.21, "5 eV": 2.2}, "colour_CIELAB": {"L*": 35, "a*": -3, "b*": -5, "C*": 6}, "sunlight_absorbed_by_an_opaque_piece_percent": 88, "daylight_through_a_10_nm_film_percent": 95, "width_of_hyperbolic_range_eV": 0.0, "absorption_of_a_small_sphere_in_water_um2_per_um3": {"400 to 700 nm": 2.1, "700 to 1350 nm": 2.0}, "mean_interband_ε2_from_800_to_2500_nm": 0.84}, "structure": {"cell": {"a": 12.568, "c": 4.122}, "sites": [["Tl", "2c", "1/3", "2/3", 0], ["Tl", "3f", 0.2871, 0, 0], ["Ca", "3g", 0.6716, 0, 0.5], ["Cl", "3f", 0.5315, 0, 0], ["Cl", "3f", 0.8172, 0, 0], ["Cl", "6k", 0.1998, 0.451, 0.5]], "relaxed_in": "r²SCAN+rVV10", "starting_structure": "a calculated one from the Alexandria database"}, "ground_state": {"method": "r²SCAN+rVV10", "program": "dft", "energy_above_hull_meV_per_atom": 42, "magnetic_order": "none"}, "notes_on_the_results": {"notes": ["The free electrons' plasma energy is 1.14 eV (0.7 across c and 1.7 along c). The plasmon is given for light polarised along c, where the crystal conducts best. With the transitions between bands, the lowest plasmon lies at 0.90 eV, where that polarisation's ε₁ rises through zero and ε₂, with the free electrons' part, is 0.52. By axis, the lowest plasmons are: 0.83 eV across c and 0.90 eV along c.", "Up to 8 eV, the mean ε₂ of the transitions between bands has local peaks of 0.95 at 1.8 eV, 0.48 at 2.7 eV and 5.7 at 6.7 eV. For light polarised along c, the ε₂ of the transitions between bands is already over 1 at 0.3 eV, the lowest energy that is looked at, so no onset is given. But it falls under 1 higher up. Counting only energies below 5 eV, it stays there longest from 1.92 eV, and that stretch ends at 4.18 eV. It stays under 1 from the plasmon up to 1.83 eV, which is a clear window of 0.93 eV.", "Between 0.5 and 5 eV, a small sphere of it in water absorbs with its most prominent peak at 0.66 eV, where its cross-section for each volume is 33 μm² per μm³ and ε is −3.4 + 1.4i for the polarisation that absorbs most. The sphere's plasmon needs ε₁ near −3.5 and a small ε₂.", "From 0.83 eV to 0.89 eV, ε₁ is negative for one polarisation and positive for another. But to count as hyperbolic it has to be larger in size than ε₂ in both, and no such range is 0.05 eV wide. Within that stretch it comes nearest at 0.87 eV, where ε is 0.43 + 0.67i across c and −0.28 + 0.58i along c.", "The remaining notes are on the crystal's structure and ground state.", "In our runs, under 1% of the halogen-rich crystals that began from a measured structure were metals without moments. So the real crystal may distort, split its valences or take moments, and have a gap, though HSE06 seldom opened one in such a metal's own structure."]}, "run_times": {"this_property": ["r²SCAN+rVV10 single point with independent-particle optics (20 atoms, 176 k-points, 258 bands, k·p interpolation between the k-points): 2.1 min on 16 vCPUs (Intel Xeon)."]}}